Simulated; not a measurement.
{"case": "C in place of As at the interface of ErAs(001) on GaAs(001), ending in As", "method": "The results below are calculated by density functional theory, and not measured. Each follows the name of its functional. The learned potential PET-MAD relaxed 89 starting structures. From its lowest and displacements of the best, r²SCAN in our DFT code (PAW, 500 eV, Gaussian smearing of 0.1 eV) relaxed 14 to 0.02 eV/Å on a shifted 3×3 k-mesh, and gave the listed sites' values on 5×5. The slab has a dipole correction. Its two ends are held, at the distance that PET-MAD's relaxation or else the clean cell gave, unless r²SCAN's stress across it was over 0.3 GPa and so reset that. HSE06, also in our DFT code, ran on the whole cell at r²SCAN's structures. Its value is its difference from r²SCAN on 2×2, added to r²SCAN's. Band edges are the bulk crystal's in the same functional, placed in the cell by the potential at its atoms. For the lower density, only each region's lowest site, and any undistorted rival of a distorted one, were relaxed again by r²SCAN in a wider cell, with spin where they had it and values on 3×3. The meshes leave a change of under about 0.03 eV between the densities unresolved. Er is trivalent, with its 4f shell in the core, and PET-MAD was given Y in its place. A site has spin only where a moment is given. Nothing has spin–orbit coupling.", "check_against_measurements": "Too few measurements were found to check this method on compounds: r²SCAN missed 5 measured shifts of the barrier, all but one by hydrogen at an unknown density, by 0.06 eV (root mean square), against 0.14 eV for guessing no change. At contacts on Si and Ge the same method failed its checks of both segregation energies and shifts. No measurement tested a segregation or partition energy at a contact on a compound, which site is lowest, the barriers themselves, or any value in HSE06 or at the lower density.", "numerical_checks": "In 24 cases at contacts, r²SCAN single points in VASP came within 0.08 eV of our DFT code's for one segregation energy each and any shift, and a finer k-mesh moved those by up to 0.04 eV. A longer search found no lower site for that energy but for a form of Se in Si that only a dense sheet can take. A slab thinner by a fifth moved four dopants' energies at one contact by up to 0.07 eV from the semiconductor's interior and 0.13 eV from the metal's.", "limits": "This is one ordered interface at 0 K, with one dopant atom in each cell. It has no steps, dislocations, vacancies, clusters or second phases, which can dominate a real sample, and nothing tests whether so much of the dopant would dissolve.", "interface": "Calculated figures here are r²SCAN's, unless another method is named. ErAs (rock salt, space group Fm-3m, with a = 5.74 Å before straining) is laid with its (001) face on GaAs(001), and its [1 0 0] direction along the semiconductor's [1 0 0]. The semiconductor has r²SCAN's own lattice, and the contact is strained to fit it, by −1.3% both along that direction and across it. That leaves it under a mean compression of 2.3 GPa, which a relaxed film lacks. That stress raises a dopant's energy inside the contact by about 0.07 eV for each 5 Å³ that it adds, and does the opposite for one that shrinks the crystal. The GaAs ends in a plane of 4 As, with 2 bonds between those atoms. The next plane has 4 Er and 4 As, and the one over it 4 Er and 4 As. The bonds from the semiconductor to the contact, up to 1.2 times the sum of the covalent radii, are 4 As–Er of 2.95 Å. The slab has 28 Å of the semiconductor under 14 Å of the contact. The contact's far face is held on the strained crystal's sites, and is bare. Hydrogen closes 6 of the 8 bonds of the semiconductor's far face, and lone pairs fill the rest. In r²SCAN the Fermi level lies in or close to the valence band, so carriers bend the bands, by 0.11 eV between a depth of 8 Å and where the barrier is read. The learned potential PET-MAD searched over where each crystal ends and how the two lie, and r²SCAN relaxed 4 of its lowest structures. The lowest of those was taken, with chemical potentials in the middle of their range, but one that ends in Ga ties with it, and may have a very different barrier. Short anneals with that potential then found no lower arrangement of the same atoms. Er has its 4f shell in the core, and in that search the learned potential treated it as yttrium. The search may have missed a lower structure, and kept only abrupt ones, so any mixing or further reaction of the two crystals is left out. The structure wasn't compared with a measured one.", "definitions": "The segregation energy is that of the cell with C on the lowest site found at the interface, less that with it on the lowest found in one side's interior, both in place of As. It is negative where the dopant prefers the interface, which reaches from about 4.6 Å under the boundary to 2.9 Å over it. The boundary is the height at which GaAs, below, meets ErAs. The energies in sites count from that lowest site at the interface. Every cell is neutral and has one dopant, so in an interior too the dopants form a sheet. Its carriers can pass to the other side, 1 to 2 nm away, so that reference isn't a bulk crystal's at a set Fermi level. The shift is the doped cell's barrier for electrons less the clean cell's, from the electrostatic potential at the deep atoms of each side, so that it includes any band bending in the first 1 to 2 nm. The barrier for holes changes by as much the other way. A barrier lies between the Fermi level and a band edge of bulk GaAs, and is negative where the Fermi level is in that band. It wasn't tried in place of Ga or Er or as an interstitial, where it may lie lower.", "warnings": ["HSE06 had a coarse k-mesh here, on which other contacts' shifts were up to about 0.1 eV off.", "Some of these results are doubtful; see the notes after them."], "dopant_density_in_1e14_per_cm2": 1.56, "segregation_energy_eV": {"from the interior of GaAs": {"r2SCAN": -0.26, "HSE06": -0.27}, "from the interior of ErAs": {"r2SCAN": -1.04, "HSE06": -1.01}}, "electron_barrier_shift_eV": {"r2SCAN": -0.02, "HSE06": 0.02}, "lowest_site_at_the_interface": {"relaxed_in": "r2SCAN", "place": "the third atomic layer of GaAs", "sort": "in place of As", "height_over_the_boundary_A": -4.4, "neighbours": "4 Ga at 2.01 to 2.04 Å", "replaces_atom": 73}, "partition_energy_eV": {"inside ErAs less inside GaAs": {"r2SCAN": 0.79, "HSE06": 0.74}}, "barriers_eV": {"r2SCAN": {"clean": {"for electrons": 0.99, "for holes": -0.03}, "doped": {"for electrons": 0.97, "for holes": -0.01}}, "HSE06": {"clean": {"for electrons": 1.33, "for holes": 0.02}, "doped": {"for electrons": 1.35, "for holes": 0.0}}}, "at_a_lower_density_in_r2SCAN": {"dopant_density_in_1e14_per_cm2": 0.78, "segregation_energy_eV": {"from the interior of GaAs": -0.2, "from the interior of ErAs": -1.04}, "electron_barrier_shift_eV": 0.01, "neighbours_at_the_interface": "4 Ga at 2.00 to 2.03 Å"}, "sites": [{"relaxed_in": "r2SCAN", "place": "the interior of GaAs", "sort": "in place of As", "height_over_the_boundary_A": -15.6, "neighbours": "4 Ga at 2.05 Å", "replaces_atom": 56, "counts_as_the_interface": false, "energy_eV": {"r2SCAN": 0.26, "HSE06": 0.27}}, {"relaxed_in": "r2SCAN", "place": "the seventh atomic layer of GaAs", "sort": "in place of As", "height_over_the_boundary_A": -9.9, "neighbours": "4 Ga at 2.04 Å", "replaces_atom": 60, "counts_as_the_interface": false, "energy_eV": {"r2SCAN": 0.18}}, {"relaxed_in": "r2SCAN", "place": "the third atomic layer of GaAs", "sort": "in place of As", "height_over_the_boundary_A": -4.4, "neighbours": "4 Ga at 2.01 to 2.04 Å", "replaces_atom": 73, "counts_as_the_interface": true, "energy_eV": {"r2SCAN": 0.0, "HSE06": 0.0}, "electron_barrier_shift_eV": {"r2SCAN": -0.02, "HSE06": 0.02}}, {"relaxed_in": "r2SCAN", "place": "the third atomic layer of GaAs", "sort": "in place of As", "height_over_the_boundary_A": -4.0, "neighbours": "4 Ga at 2.08 to 2.11 Å", "replaces_atom": 78, "counts_as_the_interface": true, "energy_eV": {"r2SCAN": 0.97}, "electron_barrier_shift_eV": {"r2SCAN": -0.01}}, {"relaxed_in": "r2SCAN", "place": "the first atomic layer of GaAs", "sort": "in place of As", "height_over_the_boundary_A": -1.7, "neighbours": "1 As at 1.95 Å, 2 Ga at 2.05 Å and 1 Er at 2.51 Å", "replaces_atom": 75, "counts_as_the_interface": true, "energy_eV": {"r2SCAN": 0.76}, "electron_barrier_shift_eV": {"r2SCAN": -0.03}}, {"relaxed_in": "r2SCAN", "place": "the interior of ErAs", "sort": "in place of As", "height_over_the_boundary_A": 10.1, "neighbours": "6 Er at 2.57 to 2.65 Å", "replaces_atom": 110, "counts_as_the_interface": false, "energy_eV": {"r2SCAN": 1.04, "HSE06": 1.01}, "raises_the_upper_ends_levels_against_the_lowers_by_eV": {"r2SCAN": 0.23}}], "change_in_an_electrons_potential_energy": {"about": "In r²SCAN, with the dopant on that lowest site: the median over the other atoms in slices of 4 Å, against the deep atoms of GaAs.", "height_over_the_boundary_A": [-29, -25, -22, -18, -14, -10, -6, -2, 1, 6, 10, 14], "eV": [-0.02, -0.01, -0.01, 0.0, 0.03, 0.09, 0.18, 0.1, 0.02, 0.02, 0.02, 0.01]}, "structures": {"about": "Cartesian positions in Å, both relaxed in r²SCAN. The doped one has the lowest site at the interface, and began from PET-MAD's relaxed structure. Atoms count from 1.", "cell": [[8.0141, 0.0, 0.0], [0.0, 8.0141, 0.0], [0.0, 0.0, 59.6253]], "boundary_z": 37.29, "held_atoms": [1, 2, 8, 9, 15, 16, 22, 23, 29, 30, 31, 32, 33, 34, 113, 114, 121, 122, 129, 130, 137, 138], "clean": ["As 4.004 6.075 7.397", "Ga 6.181 2.032 9.004", "As 6.007 4.030 10.416", "Ga 8.011 8.000 11.833", "As 8.011 2.010 13.235", "Ga 2.009 6.019 14.669", "As 2.000 0.008 16.087", "As 4.004 1.878 7.784", "Ga 5.834 6.039 9.004", "As 6.007 0.023 10.416", "Ga 8.011 4.034 11.834", "As 8.011 6.018 13.265", "Ga 1.991 2.012 14.669", "As 2.000 4.015 16.087", "As 8.010 5.882 7.784", "Ga 1.827 2.024 9.002", "As 2.000 4.023 10.414", "Ga 4.003 0.026 11.834", "As 4.003 2.010 13.265", "Ga 5.998 6.018 14.665", "As 6.007 0.007 16.082", "As 8.010 2.061 7.396", "Ga 2.174 6.031 9.002", "As 2.000 0.016 10.414", "Ga 4.003 3.993 11.833", "As 4.002 6.017 13.234", "Ga 6.016 2.011 14.665", "As 6.007 4.014 16.082", "H 4.010 4.567 7.264", "H 4.009 0.514 7.143", "H 4.001 2.666 6.505", "H 8.004 4.514 7.150", "H 0.000 6.662 6.500", "H 8.004 0.553 7.273", "Ga 4.006 4.012 17.502", "As 4.007 6.018 18.917", "Ga 6.008 2.011 20.344", "As 6.007 4.014 21.764", "Ga 0.007 0.006 23.172", "As 0.014 2.010 24.587", "Ga 2.000 6.017 26.042", "As 2.000 0.006 27.472", "Ga 4.054 4.013 28.843", "Ga 4.006 0.010 17.502", "As 4.007 2.011 18.921", "Ga 6.006 6.018 20.344", "As 6.007 0.007 21.764", "Ga 0.007 4.014 23.172", "As 0.014 6.017 24.588", "Ga 2.000 2.010 26.042", "As 2.000 4.013 27.472", "Ga 4.054 0.006 28.843", "Ga 8.008 4.017 17.502", "As 8.007 6.018 18.921", "Ga 1.999 2.011 20.329", "As 2.000 4.014 21.743", "Ga 3.993 0.007 23.172", "As 3.986 2.010 24.588", "Ga 6.007 6.017 25.972", "As 6.007 0.006 27.374", "Ga 7.960 4.013 28.844", "Ga 8.008 0.005 17.502", "As 8.007 2.011 18.917", "Ga 2.001 6.018 20.329", "As 2.000 0.007 21.742", "Ga 3.993 4.014 23.172", "As 3.986 6.017 24.587", "Ga 6.007 2.010 25.972", "As 6.007 4.013 27.374", "Ga 7.960 0.006 28.844", "As 7.930 6.017 30.259", "Ga 2.000 2.009 31.519", "As 1.999 4.013 32.863", "Ga 3.802 0.005 34.507", "As 3.252 2.009 35.857", "As 4.084 6.017 30.259", "Ga 6.007 2.009 31.838", "As 6.006 4.013 33.315", "Ga 0.196 0.005 34.507", "As 0.739 2.009 35.859", "Er 7.997 6.015 38.702", "As 5.990 0.005 38.683", "Er 5.990 4.012 41.566", "As 3.986 6.016 41.634", "Er 3.983 6.015 38.702", "As 1.983 0.004 38.810", "Er 1.983 4.012 41.625", "As 7.994 6.016 41.633", "As 7.930 2.010 30.259", "Ga 2.000 6.016 31.519", "As 1.999 0.006 32.863", "Ga 3.802 4.013 34.507", "As 3.252 6.016 35.857", "As 4.084 2.010 30.259", "Ga 6.007 6.016 31.838", "As 6.006 0.006 33.315", "Ga 0.196 4.012 34.507", "As 0.739 6.016 35.859", "Er 7.997 2.008 38.702", "As 5.990 4.012 38.683", "Er 5.990 0.006 41.566", "As 3.986 2.009 41.634", "Er 3.982 2.008 38.702", "As 1.983 4.012 38.810", "Er 1.983 0.005 41.625", "As 7.994 2.009 41.633", "Er 7.988 6.016 44.492", "As 5.989 0.005 44.500", "Er 5.988 4.013 47.381", "As 3.984 6.017 47.388", "Er 3.984 2.010 50.260", "As 1.980 4.013 50.283", "Er 1.979 0.007 53.125", "As 7.990 2.010 53.125", "Er 7.989 2.009 44.491", "As 5.989 4.012 44.500", "Er 5.989 0.006 47.381", "As 3.985 2.009 47.388", "Er 3.984 6.017 50.259", "As 1.980 0.006 50.283", "Er 1.979 4.014 53.125", "As 7.990 6.017 53.125", "Er 3.989 6.016 44.491", "As 1.982 0.005 44.519", "Er 1.981 4.013 47.390", "As 7.992 6.016 47.388", "Er 7.990 2.009 50.259", "As 5.987 4.013 50.280", "Er 5.986 0.007 53.125", "As 3.983 2.010 53.125", "Er 3.989 2.009 44.492", "As 1.982 4.012 44.519", "Er 1.981 0.006 47.390", "As 7.992 2.010 47.388", "Er 7.990 6.017 50.260", "As 5.987 0.006 50.280", "Er 5.986 4.014 53.125", "As 3.983 6.017 53.125"], "doped": ["As 4.004 6.075 7.637", "Ga 6.181 2.032 9.244", "As 6.006 4.030 10.659", "Ga 8.009 8.000 12.077", "As 8.009 2.009 13.481", "Ga 2.006 6.018 14.916", "As 1.997 0.007 16.336", "As 4.004 1.878 8.025", "Ga 5.834 6.039 9.244", "As 6.006 0.023 10.658", "Ga 8.010 4.033 12.079", "As 8.009 6.017 13.512", "Ga 1.988 2.010 14.916", "As 1.996 4.014 16.335", "As 8.010 5.882 8.025", "Ga 1.827 2.024 9.242", "As 1.999 4.023 10.657", "Ga 4.002 0.026 12.078", "As 4.001 2.009 13.512", "Ga 5.995 6.018 14.915", "As 6.003 0.006 16.335", "As 8.010 2.061 7.636", "Ga 2.174 6.031 9.243", "As 1.999 0.016 10.657", "Ga 4.002 3.993 12.078", "As 4.001 6.016 13.481", "Ga 6.013 2.009 14.915", "As 6.004 4.013 16.332", "H 4.010 4.567 7.504", "H 4.009 0.514 7.383", "H 4.001 2.666 6.745", "H 8.004 4.514 7.390", "H 0.000 6.662 6.741", "H 8.004 0.553 7.514", "Ga 4.001 4.010 17.753", "As 4.000 6.015 19.171", "Ga 6.003 2.010 20.596", "As 6.001 4.012 22.016", "Ga -0.003 0.004 23.425", "As -0.004 2.000 24.846", "Ga 1.993 6.014 26.285", "As 1.992 0.004 27.702", "Ga 4.042 4.011 29.077", "Ga 4.000 0.008 17.756", "As 4.000 2.011 19.175", "Ga 6.001 6.015 20.596", "As 6.001 0.005 22.012", "Ga -0.010 4.012 23.440", "As -0.004 6.023 24.847", "Ga 1.993 2.008 26.285", "As 1.992 4.011 27.697", "Ga 3.985 0.004 29.147", "Ga 8.005 4.015 17.753", "As 8.004 6.015 19.175", "Ga 1.994 2.013 20.591", "As 1.994 4.012 22.015", "Ga 3.990 0.005 23.425", "As 3.989 2.000 24.846", "Ga 5.999 6.041 26.258", "As 5.999 0.004 27.711", "Ga 7.954 4.011 29.076", "Ga 8.006 0.003 17.756", "As 8.004 2.011 19.171", "Ga 1.996 6.011 20.591", "As 1.994 0.005 21.999", "Ga 3.998 4.011 23.440", "As 3.989 6.023 24.846", "Ga 6.000 1.982 26.258", "As 5.998 4.011 27.613", "Ga 8.012 0.004 29.146", "As 7.985 5.983 30.515", "Ga 1.990 2.324 31.929", "C 1.989 4.011 33.022", "Ga 3.784 0.005 34.576", "As 3.231 2.052 35.858", "As 4.011 5.983 30.516", "Ga 5.998 2.038 31.977", "As 5.997 4.010 33.452", "Ga 0.194 0.005 34.577", "As 0.745 2.053 35.859", "Er 7.991 6.013 38.690", "As 5.988 0.003 38.679", "Er 5.987 4.011 41.560", "As 3.983 6.013 41.625", "Er 3.985 6.013 38.691", "As 1.981 0.003 38.798", "Er 1.981 4.011 41.618", "As 7.993 6.013 41.625", "As 7.985 2.040 30.515", "Ga 1.991 5.697 31.927", "As 1.989 0.004 32.925", "Ga 3.559 4.011 34.326", "As 3.231 5.970 35.858", "As 4.010 2.040 30.516", "Ga 5.999 5.984 31.979", "As 5.997 0.004 33.431", "Ga 0.420 4.011 34.326", "As 0.746 5.970 35.858", "Er 7.991 2.006 38.691", "As 5.988 4.010 38.684", "Er 5.988 0.004 41.556", "As 3.983 2.008 41.625", "Er 3.986 2.006 38.691", "As 1.981 4.010 38.793", "Er 1.980 0.003 41.613", "As 7.993 2.008 41.625", "Er 7.986 6.015 44.483", "As 5.987 0.004 44.494", "Er 5.987 4.012 47.376", "As 3.983 6.015 47.383", "Er 3.984 2.009 50.257", "As 1.979 4.012 50.280", "Er 1.979 0.007 53.125", "As 7.990 2.010 53.125", "Er 7.986 2.007 44.483", "As 5.987 4.011 44.496", "Er 5.987 0.005 47.375", "As 3.983 2.008 47.383", "Er 3.984 6.016 50.257", "As 1.979 0.005 50.280", "Er 1.979 4.014 53.125", "As 7.990 6.017 53.125", "Er 3.988 6.015 44.483", "As 1.980 0.004 44.512", "Er 1.980 4.012 47.384", "As 7.991 6.015 47.383", "Er 7.989 2.009 50.257", "As 5.986 4.013 50.278", "Er 5.986 0.007 53.125", "As 3.983 2.010 53.125", "Er 3.988 2.007 44.483", "As 1.980 4.011 44.511", "Er 1.980 0.005 47.384", "As 7.990 2.009 47.383", "Er 7.989 6.016 50.257", "As 5.986 0.005 50.278", "Er 5.986 4.014 53.125", "As 3.983 6.017 53.125"]}, "notes_on_the_results": {"warnings": ["In r²SCAN the Fermi level of the clean and doped cells lies at or past a band edge of GaAs. Carriers then limit the shift, which depends on the method's gap and the slab's thickness.", "In HSE06 the Fermi level of the clean and doped cells lies at or past a band edge of GaAs. Carriers then limit the shift, which depends on the method's gap and the slab's thickness."]}, "run_times": ["r²SCAN relaxation in our DFT code, 15 runs (138 atoms): 448 to 921 s each on 16 vCPUs (AMD EPYC).", "search of the dopant's sites with the learned potential PET-MAD (138 atoms): 150 s on 16 vCPUs (Intel Xeon).", "r²SCAN single point in our DFT code, 8 runs (138 to 276 atoms): 289 to 899 s each on 32 vCPUs (AMD EPYC).", "r²SCAN single point in our DFT code, 11 runs (138 atoms): 114 to 946 s each on 16 vCPUs (AMD EPYC).", "HSE06 single point in our DFT code, 4 runs (138 atoms): 8,641 to 10,847 s each on 60 vCPUs (Intel Xeon).", "r²SCAN relaxation in our DFT code, 4 runs (276 atoms): 596 to 887 s each on 32 vCPUs (AMD EPYC).", "r²SCAN band edges of a bulk crystal in our DFT code, 2 runs (2 atoms): 5 to 7 s each on 16 vCPUs (AMD EPYC).", "HSE06 band edges of a bulk crystal in our DFT code (2 atoms): 8 s on 16 vCPUs (AMD EPYC)."]}